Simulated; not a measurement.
{"formula": "Rb4CrBr6", "space_group": "P4/mnc", "property": "magnetic ground state among collinear orders", "method": {"name": "r²SCAN+U+rVV10 (U = 1 eV on Cr)", "program": "dft", "known_error": "On oxides and halides with a U in our tests, it told rightly whether a magnet has a net moment or is an antiferromagnet in 158 of 184, missed measured ordered moments by 0.3 μB on average, and gave an order to 10 of 11 that really have none. Its competing phases and elements may have used any of our builds. Put on one zero, their energies agreed within 0.13 meV per atom in nine of ten, but about one magnetic run in fifty ended in another state."}, "notes": ["The moments are spins alone, and a site's is that within a sphere whose radius is about 0.4 of its atom's shortest bond.", "In our tests on five chlorides and bromides, the gap in r²SCAN with a U was up to 1.5 eV too narrow."], "caution": "Some of these results are doubtful; see the notes after them.", "values": {"magnetic_order": "ferromagnetic", "kind_of_order_is_decided_in_this_method": false, "net_moment_μB_per_formula_unit": 4.0, "magnetisation_T": 0.12, "site_moments_μB": {"Cr": 3.58}, "list_of_orders": [{"order": "parallel spins", "energy_meV_per_magnetic_atom": 0}, {"order": "spins opposed in half of the Cr–Cr pairs at 7.86 Å", "energy_meV_per_magnetic_atom": 0.1}, {"order": "spins opposed in all of the Cr–Cr pairs at 7.86 Å", "energy_meV_per_magnetic_atom": 0.1}]}, "structure": {"cell": {"a": 8.961, "c": 9.294}, "sites": [["Rb", "8g", 0.1527, 0.6527, 0.25], ["Cr", "2a", 0, 0, 0], ["Br", "4e", 0, 0, 0.2728], ["Br", "8h", 0.1151, 0.2982, 0]], "relaxed_in": "r²SCAN+U+rVV10 (U = 1 eV on Cr)", "starting_structure": "a calculated one from the Alexandria database"}, "ground_state": {"method": "r²SCAN+U+rVV10", "program": "dft", "energy_above_hull_meV_per_atom": 17}, "notes_on_the_results": {"notes": ["By their coarse meshes of k-points, the list's energies can be several meV off.", "The magnetic order is undecided, since the lowest states are too close to rank with confidence. One of them has opposed spins and no net moment, and the values are for another. The spins lie 7.9 Å or more apart and hardly couple, so they would be paramagnetic at all but the lowest temperatures.", "This is the lowest state found from three collinear starts. The list's distances and energies, per Cr, are from rougher runs with fewer k-points, on the structure relaxed from parallel spins. The gap depends on the order: in r²SCAN+U+rVV10 and on the same k-points, another state, with opposed spins and no net moment, has a gap that is 0.09 eV wider.", "The electrons with a U may settle in several states, and this is the lowest that a search found in this cell."]}}